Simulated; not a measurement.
{"material": "amorphous Ti₅₇Ta₂₃Pb₁₂Si₈ oxide", "nominal_atomic_percent": {"O": 66.61, "Pb": 4.01, "Si": 2.67, "Ta": 7.68, "Ti": 19.03}, "how_its_cells_were_made": "The learned potential PET-MAD-S 1.6 cooled 6 melts of about 102 atoms (starting temperature 3100 to 4000 K) at 69 to 88 K/ps, with its pressure corrected to DFT's, to 45% of their starting temperature, and then to 300 K in a few ps. VASP, in r²SCAN+rVV10 without spin, then relaxed each glass's atoms and volume at 0 K. Springs kept the hot anions from pairing. So fast a quench leaves more disorder than a real glass has, and the composition may really crystallise or unmix.", "cell": "Number 1 of 6. One cell's values scatter about the glass's.", "atoms_in_the_cell": {"O": 68, "Pb": 4, "Si": 3, "Ta": 8, "Ti": 19}, "structure": {"method": "A learned potential's quench, last relaxed in r²SCAN+rVV10 by our DFT code.", "cubic_cell_side_angstrom": 10.974, "positions_angstrom": {"O": [[8.9, 6.2, 0.79], [6.79, 8.89, 4.16], [10.75, 2.99, 0.07], [1.49, 0.9, 1.65], [9.55, 0.79, 0.93], [8.97, 7.82, 7.86], [2.32, 6.69, 1.51], [3.32, 5.17, 3.59], [5.06, 9.73, 10.21], [7.06, 2.28, 7.23], [2.84, 9.76, 7.72], [7.02, 7.78, 1.66], [0.02, 3.52, 5.13], [0.16, 10.69, 7.01], [5.37, 2.59, 4.28], [8.29, 9.85, 6.07], [10.2, 1.27, 9.41], [4.42, 1.84, 0.33], [4.43, 3.97, 9.56], [1.79, 0.72, 9.18], [6.91, 7.24, 9.99], [10.22, 9.57, 9.43], [4.66, 8.55, 5.75], [2.15, 7.77, 6.15], [6.93, 7.23, 6.1], [10.12, 1.85, 3.35], [8.48, 10.86, 8.23], [6.56, 4.82, 2.16], [1.83, 8.4, 9.98], [6.02, 5.65, 8.13], [5.11, 6.13, 0.28], [4.63, 3.54, 6.88], [4.21, 5.91, 6.15], [2.15, 10.76, 5.31], [4.05, 9.68, 3.4], [10.89, 4.32, 8.64], [2.35, 4.33, 5.8], [7.24, 2.06, 2.35], [7.33, 0.82, 10.64], [9.29, 1.58, 5.83], [3.54, 1.27, 6.68], [5.89, 4.92, 4.61], [0.81, 3.64, 2.34], [9.44, 8.01, 3.09], [6.1, 0.16, 6.29], [10.56, 6.73, 9.81], [2.32, 5.36, 8.18], [6.08, 10.54, 1.69], [10.82, 8.37, 0.59], [8.56, 10.61, 3.22], [2.19, 3.11, 10.36], [8.44, 9.63, 0.43], [8.4, 3.6, 4.36], [4.42, 8.21, 1.13], [0.45, 8.1, 8.04], [7.21, 4.24, 10.52], [10.21, 8.51, 5.51], [4.01, 7.23, 8.89], [1.61, 8.43, 3.82], [0.66, 5.97, 3.93], [4.92, 7.12, 3.34], [2.85, 2.8, 4.06], [8.5, 5.48, 8.06], [1.17, 2.41, 7.48], [6.36, 8.74, 7.98], [5.21, 1.13, 8.86], [3.71, 4.23, 1.18], [0.12, 5.91, 6.52]], "Pb": [[8.48, 3.34, 8.93], [2.06, 9.07, 1.38], [0.78, 5.07, 0.17], [3.83, 1.22, 2.79]], "Si": [[0.19, 8.28, 9.86], [3.73, 3.26, 10.84], [9.68, 2.65, 4.68]], "Ta": [[1.48, 4.26, 3.97], [9.01, 8.04, 1.29], [3.95, 6.07, 1.92], [1.91, 0.53, 7.29], [0.01, 1.92, 1.65], [2.97, 9.19, 4.9], [7.03, 5.7, 0.55], [4.27, 5.09, 8.02]], "Ti": [[7.93, 0.77, 6.72], [7.26, 7.02, 8.03], [5.15, 7.9, 10.24], [2.43, 8.11, 8.12], [9.08, 10.97, 10.09], [4.18, 3.95, 4.98], [8.61, 9.2, 4.29], [5.23, 1.67, 7.18], [7.78, 0.48, 1.73], [5.48, 6.64, 5.1], [9.88, 9.47, 7.36], [0.61, 7.36, 5.12], [5.65, 8.86, 2.45], [1.1, 4.38, 7.15], [10.12, 6.28, 8.08], [6.31, 9.21, 6.27], [6.81, 3.52, 3.49], [0.76, 2.27, 9.39], [5.53, 0.48, 10.51]]}}, "density": {"method": "The volume that VASP's r²SCAN+rVV10 gave after the learned potential's quench.", "known_error": "It was 4% from the measured density (root mean square) in 45 oxide glasses and dense films.", "g_per_cm3": 5.48}, "thermal_conductivity": {"method": "Calculated by the harmonic theory of Allen and Feldman, in r²SCAN+rVV10 without spin, by our plane-wave PAW DFT code. That relaxed the cell's atoms again at its volume, to 0.003 eV/Å, and found its force constants by perturbation theory, at 500 eV and Γ. They were interpolated to 4×4×4 wavevectors, with the long-ranged forces of the Born charges. A mode's diffusivity sums its couplings to the others by the heat flux, and we gave that sum's delta function a Gaussian's standard deviation of 1.1 meV, which is four spacings of the lower half of the modes. The modes have Bose–Einstein statistics, and the structure is frozen at every temperature. Anharmonicity, the long free paths of sound waves, any electrons' heat and a film's interfaces are left out.", "known_error": "It usually reads low, and it failed its check on films. For about 55 bulk oxide glasses at room temperature, it gave a median 0.8 of the measured value, and 0.65 to 1.1 for eight in ten. About a quarter of those were measured as diffusivities, which we multiplied by our own heat capacities. For 19 oxide and nitride films the median was 0.8 too, but that range was 0.5 to 1.6, and it predicted the changes between one laboratory's films no better than assuming none. In–Zn and In–Ga–Zn oxides read 0.45 to 0.75, and no oxide of Hf or Zr could be checked. Other temperatures are nearly unchecked, and the cold values can be much lower still, as Si₃N₄'s was at 100 K.", "at_300_k_w_per_m_k": 0.839, "along_x_y_and_z_at_300_k_w_per_m_k": [0.879, 0.846, 0.792], "by_temperature_w_per_m_k": {"100 K": 0.388, "150 K": 0.557, "200 K": 0.681, "250 K": 0.772, "300 K": 0.839, "400 K": 0.925, "500 K": 0.975, "600 K": 1.01}}, "dielectric_response": {"method": "Perturbation theory in r²SCAN+rVV10 by our DFT code, on a shifted 2×2×2 mesh, with the ions' part from the harmonic modes at Γ. One soft mode can dominate that part in a cell.", "known_error": "These weren't themselves checked against measurements. In 356 oxide cells both constants were a median 2% above those of a method in VASP, whose static constant erred by about 25% against measured oxides. That one was 1.6 to 1.8 times too high for five of nine films with much La or Zr, and only 0.4 to 0.6 of the four highest measured constants, those of Nb₂O₅, SrTa₂O₆, LaLuO₃ and a bismuth borate.", "electronic_dielectric_constant": 4.81, "static_dielectric_constant": 31.0, "mean_born_charges_e": {"O": -2.54, "Pb": 3.46, "Si": 4.11, "Ta": 6.07, "Ti": 5.16}}, "run_times": ["r²SCAN+rVV10 relaxation, perturbation theory with a field and Allen–Feldman sums in our DFT code (102 atoms): 682 s on 16 vCPUs (AMD EPYC)."]}